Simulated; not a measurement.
{"material": "VH₂ on AlN(0001)", "family": "contacts to nitride semiconductors", "design": {"semiconductor": "AlN", "face": "(0001)", "contact": "VH2"}, "name": "VH₂ on AlN(0001)", "semiconductor": "AlN", "semiconductor_face": "(0001)", "contact": "VH2", "contact_structure": "relaxed from COD 1538936", "contact_space_group": "Fm-3m", "spin": "none, so any magnetic order is left out", "terminating_element": null, "segregated_element": null, "method": "Periodic cells of alternating semiconductor and contact, each with two interfaces and its own orientation of the contact, which takes the strain. The learned potential PET-MAD chose each cell's endings and arrangement. Our DFT code then relaxed all but the semiconductor's middle in r²SCAN (PAW, 480 eV). A barrier joins r²SCAN's Fermi level to the bulk's HSE06 band edges through the electrostatic potential in that middle, with spin–orbit coupling in the valence edge. It is the named face's, and the interface energy is the mean of that face's and the opposite one's. The interface energy is against the bulk semiconductor and the strained contact, whose strain energy is the learned potential's, at the chemical potentials given, which are in the middle of any range that is left free, and against the pure element for any added atoms. That with no reservoir has each cell at the potentials that favour it least, of those that the two crystals allow. A relaxation has settled once its forces are under 0.12 eV/Å and the next step promises under 0.03 eV, or once they are under 0.35 eV/Å and two steps have gained under 0.03 eV.", "check_against_measurements": {"summary": "This method failed its comparison with measurements on such contacts. Against published electron barriers of 13 contacts on GaN and AlN, it was 1.16 eV off (root mean square), though studies of n-type and p-type layers differ by more than that among themselves. Within one study, the difference between two contacts was 1.00 eV off, which is worse than the 0.42 eV of predicting none. AlGaN₂, BN, most compounds and interface energies are unchecked. That comparison came before the search was made to favour stoichiometric faces, and a rerun of most of its cases was still worse than predicting none. The calculated gaps of GaN and AlN are 3.15 and 5.61 eV, against a measured 3.43 (Liu et al., MRS Proceedings) and 6.02 (Physical Review B 82, 075208, 2010). So these values are this method's, and aren't known to be a real contact's.", "properties": {}}, "notes": ["with one cell, the barrier is that of the arrangement found, and another search could give a different one", "on this polar face the barrier is rough, as the potential's slope in the semiconductor's middle is followed in a straight line to the face", "every interface is clean and at 0 K; the search lets the outer 3 to 4 Å of each crystal mix, which for a reactive metal can take up most or all of the contact, as that may be only 11 Å thick", "the search is short and can miss the lowest arrangement, and the barriers have no image lowering or band bending", "the k-mesh is shifted to leave out the zone's centre, so states at a band's very edge aren't sampled; a negative barrier means that the Fermi level lies in the band, and its size is rough", "VASP supplied the band edges' small steps from the k-mesh to the true extrema, and the spin–orbit shift", "in choosing the cells, any more or less N than a stoichiometric face has was priced at whichever end of the semiconductor's range of chemical potentials favours it least", "the search could add or remove outer atoms, so the element that meets the contact needn't be the one that usually ends this face"], "electron_barrier_eV": 1.55, "hole_barrier_eV": 4.06, "hse06_band_gap_eV": 5.61, "interface_energy_J_per_m2": 1.25, "interface_energy_with_no_reservoir_J_per_m2": 1.42, "values_are": "means over the cells", "cells_without_a_result": 0, "barrier_standard_error_eV": 0.27, "barrier_standard_error_is": "from the 0.27 eV by which such a contact's cells usually scatter", "chemical_potentials_against_the_elements_eV": {"Al": -1.63, "N": -1.63, "V": -0.35, "H": -0.18}, "cells": [{"contact_face": "(111)", "contact_strains_percent": [4.9, 4.9], "area_angstrom2": 25.1, "formula": "H33Al27N27V15", "electron_barrier_eV": 1.55, "hole_barrier_eV": 4.06, "interface_energy_J_per_m2": 1.25, "rough_electron_barrier_at_the_opposite_face_eV": 3.78, "k_mesh": [6, 6, 1], "largest_force_eV_per_angstrom": 0.081, "relaxation_settled": true, "thickest_mixed_layer_angstrom": 0.0, "contact_atoms": 48, "contact_atoms_over_3.6_angstrom_from_the_semiconductors": 30, "structure_from_the_learned_potential": {"lattice_angstrom": [[0.0, 5.38, 0.0], [-4.659, -2.69, 0.0], [0.02, 0.025, 35.081]], "species": ["V", "V", "V", "H", "H", "H", "H", "H", "H", "V", "V", "V", "H", "H", "H", "N", "N", "N", "Al", "Al", "Al", "N", "N", "N", "Al", "Al", "Al", "N", "N", "N", "Al", "Al", "Al", "N", "N", "N", "Al", "Al", "Al", "N", "N", "N", "Al", "Al", "Al", "N", "N", "N", "Al", "Al", "Al", "N", "N", "N", "Al", "Al", "Al", "N", "N", "N", "Al", "Al", "Al", "N", "N", "N", "Al", "Al", "Al", "H", "H", "H", "H", "H", "H", "V", "V", "V", "H", "H", "H", "H", "H", "H", "V", "V", "V", "H", "H", "H", "H", "H", "H", "V", "V", "V", "H", "H", "H", "H", "H", "H"], "cartesian_positions_angstrom": [[-3.102, 1.788, -14.57], [-4.654, -0.902, -14.57], [-1.549, 4.478, -14.57], [-1.549, 2.684, -14.102], [-3.102, -0.006, -14.102], [-4.655, 2.684, -14.102], [-1.548, 4.479, -12.771], [-4.654, -0.901, -12.771], [-3.101, 1.789, -12.771], [-1.549, 2.686, -12.248], [-3.102, -0.004, -12.248], [-4.655, 2.686, -12.247], [-3.1, 3.584, -11.992], [-1.547, 0.894, -11.993], [-4.653, 0.894, -11.993], [-3.106, -0.004, -10.247], [-1.554, 2.687, -10.247], [0.001, 5.377, -10.247], [-1.553, 4.48, -9.662], [-3.107, 1.789, -9.662], [-4.66, -0.9, -9.662], [-1.553, -0.898, -7.767], [-3.106, 1.792, -7.767], [0.0, 1.792, -7.767], [-0.0, -0.001, -7.17], [-1.553, 2.689, -7.17], [-3.106, -0.001, -7.17], [-3.106, -0.0, -5.276], [-0.001, -0.001, -5.276], [-1.553, 2.688, -5.276], [0.0, 1.792, -4.677], [-1.554, 4.482, -4.677], [-3.106, 1.793, -4.677], [0.0, 1.793, -2.781], [-1.553, 4.483, -2.781], [-3.106, 1.793, -2.781], [-3.106, 0.0, -2.193], [0.0, 0.0, -2.193], [-1.553, 2.69, -2.193], [-3.106, 0.0, -0.294], [0.0, 0.0, -0.294], [-1.553, 2.69, -0.294], [0.0, 1.793, 0.294], [-1.553, 4.483, 0.294], [-3.106, 1.793, 0.294], [0.0, 1.793, 2.193], [-1.553, 4.483, 2.193], [-3.106, 1.793, 2.193], [-3.106, 0.0, 2.781], [0.0, 0.0, 2.781], [-1.553, 2.69, 2.781], [-3.106, 0.0, 4.695], [0.0, 0.0, 4.695], [-1.553, 2.69, 4.695], [-0.0, 1.794, 5.259], [-1.553, 4.483, 5.259], [-3.106, 1.793, 5.259], [-1.553, 4.484, 7.18], [-3.106, 1.795, 7.18], [-4.658, -0.895, 7.18], [-4.659, 2.692, 7.73], [-1.553, 2.691, 7.73], [-3.106, 0.002, 7.73], [-4.658, -2.688, 9.661], [-1.553, 2.692, 9.662], [-3.106, 0.002, 9.662], [-1.553, -0.894, 10.19], [-3.106, 1.795, 10.19], [-4.659, -0.894, 10.19], [-3.102, 1.784, 11.83], [-1.55, 4.473, 11.83], [-4.656, -0.906, 11.83], [-3.09, 3.59, 13.03], [-1.536, 0.9, 13.03], [-4.642, 0.9, 13.03], [-3.09, 1.8, 13.543], [-1.537, -0.889, 13.543], [-4.643, -0.889, 13.543], [-3.089, 0.009, 14.027], [-4.642, -2.681, 14.027], [-1.536, 2.699, 14.027], [-4.64, -0.88, 15.366], [-1.534, -0.88, 15.366], [-3.087, 1.81, 15.366], [-1.533, 2.708, 15.828], [-3.086, 0.018, 15.828], [-4.639, -2.672, 15.828], [-3.085, -1.776, 16.364], [-4.638, 0.914, 16.364], [-1.532, 0.914, 16.364], [-1.531, 2.708, 17.639], [-3.084, 0.018, 17.639], [-4.637, -2.672, 17.639], [-3.084, -1.774, 18.174], [-4.637, 0.916, 18.174], [-1.531, 0.916, 18.174], [-4.636, -0.878, 18.703], [-1.53, -0.878, 18.703], [-3.084, 1.812, 18.703], [-3.082, -1.775, 19.986], [-4.635, 0.915, 19.986], [-1.529, 0.915, 19.986]]}, "structure_relaxed_in_r2scan": {"lattice_angstrom": [[0.0, 5.38, 0.0], [-4.659, -2.69, 0.0], [0.017, 0.012, 35.143]], "species": ["V", "V", "V", "H", "H", "H", "H", "H", "H", "V", "V", "V", "H", "H", "H", "N", "N", "N", "Al", "Al", "Al", "N", "N", "N", "Al", "Al", "Al", "N", "N", "N", "Al", "Al", "Al", "N", "N", "N", "Al", "Al", "Al", "N", "N", "N", "Al", "Al", "Al", "N", "N", "N", "Al", "Al", "Al", "N", "N", "N", "Al", "Al", "Al", "N", "N", "N", "Al", "Al", "Al", "N", "N", "N", "Al", "Al", "Al", "H", "H", "H", "H", "H", "H", "V", "V", "V", "H", "H", "H", "H", "H", "H", "V", "V", "V", "H", "H", "H", "H", "H", "H", "V", "V", "V", "H", "H", "H", "H", "H", "H"], "cartesian_positions_angstrom": [[-3.107, 1.792, -14.64], [-4.66, -0.898, -14.64], [-1.554, 4.482, -14.64], [-1.554, 2.689, -14.103], [-3.108, -0.001, -14.103], [-4.66, 2.689, -14.103], [-1.553, 4.482, -12.786], [-4.659, -0.897, -12.786], [-3.106, 1.792, -12.786], [-1.553, 2.689, -12.233], [-3.106, -0.001, -12.233], [-4.659, 2.689, -12.233], [-3.105, 3.585, -11.892], [-1.552, 0.895, -11.892], [-4.658, 0.895, -11.892], [-3.106, -0.0, -10.211], [-1.553, 2.689, -10.211], [-0.0, 5.379, -10.211], [-1.553, 4.483, -9.66], [-3.106, 1.793, -9.66], [-4.659, -0.897, -9.66], [-1.553, -0.897, -7.746], [-3.106, 1.793, -7.746], [0.0, 1.793, -7.746], [0.0, -0.0, -7.172], [-1.553, 2.689, -7.172], [-3.106, -0.0, -7.172], [-3.106, -0.0, -5.262], [0.0, -0.0, -5.262], [-1.553, 2.69, -5.262], [-0.0, 1.793, -4.689], [-1.553, 4.483, -4.689], [-3.106, 1.793, -4.689], [0.0, 1.793, -2.781], [-1.553, 4.483, -2.781], [-3.106, 1.793, -2.781], [-3.106, 0.0, -2.193], [0.0, 0.0, -2.193], [-1.553, 2.69, -2.193], [-3.106, 0.0, -0.294], [0.0, 0.0, -0.294], [-1.553, 2.69, -0.294], [0.0, 1.793, 0.294], [-1.553, 4.483, 0.294], [-3.106, 1.793, 0.294], [0.0, 1.793, 2.193], [-1.553, 4.483, 2.193], [-3.106, 1.793, 2.193], [-3.106, 0.0, 2.781], [0.0, 0.0, 2.781], [-1.553, 2.69, 2.781], [-3.105, 0.001, 4.689], [0.001, 0.001, 4.689], [-1.552, 2.691, 4.689], [0.001, 1.794, 5.265], [-1.552, 4.484, 5.265], [-3.104, 1.794, 5.265], [-1.55, 4.485, 7.174], [-3.103, 1.795, 7.174], [-4.656, -0.894, 7.174], [-4.656, 2.692, 7.75], [-1.55, 2.692, 7.75], [-3.103, 0.002, 7.75], [-4.655, -2.686, 9.661], [-1.549, 2.693, 9.661], [-3.102, 0.003, 9.661], [-1.549, -0.893, 10.226], [-3.102, 1.797, 10.226], [-4.655, -0.893, 10.226], [-3.1, 1.798, 11.845], [-1.547, 4.488, 11.845], [-4.653, -0.892, 11.845], [-3.097, 3.593, 13.064], [-1.544, 0.903, 13.064], [-4.65, 0.903, 13.064], [-3.096, 1.8, 13.599], [-1.544, -0.89, 13.599], [-4.649, -0.89, 13.599], [-3.096, 0.007, 14.033], [-4.649, -2.683, 14.033], [-1.543, 2.696, 14.033], [-4.645, -0.888, 15.379], [-1.539, -0.888, 15.379], [-3.092, 1.802, 15.379], [-1.539, 2.699, 15.845], [-3.092, 0.009, 15.845], [-4.645, -2.681, 15.845], [-3.091, -1.784, 16.381], [-4.644, 0.906, 16.381], [-1.538, 0.906, 16.381], [-1.539, 2.701, 17.665], [-3.092, 0.011, 17.665], [-4.645, -2.679, 17.665], [-3.091, -1.782, 18.196], [-4.644, 0.907, 18.196], [-1.538, 0.907, 18.196], [-4.644, -0.886, 18.707], [-1.538, -0.886, 18.707], [-3.091, 1.804, 18.707], [-3.09, -1.782, 20.004], [-4.643, 0.907, 20.004], [-1.537, 0.907, 20.004]]}}], "notes_on_the_results": {"notes": ["the search could add or remove atoms at the chemical potentials given, as if from a reservoir, and the interface energy includes what that gained; had the two crystals been their only source, with pure elements left over, the same cells would give 1.42 J/m², or less if those elements reacted in turn"]}, "run_times": ["structure search with the learned potential PET-MAD, 2 runs (102 to 245 atoms): 667 to 1,806 s each on 16 vCPUs (AMD EPYC).", "r²SCAN relaxation in our DFT code (102 atoms): 112 s on 16 vCPUs (AMD EPYC).", "r²SCAN single point in our DFT code (102 atoms): 265 s on 16 vCPUs (AMD EPYC)."]}